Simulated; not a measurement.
{"formula": "SrRhIrP2", "space_group": "I-4m2", "property": "Mössbauer parameters", "of": {"nucleus": "193Ir"}, "method": {"name": "r²SCAN", "program": "dft", "known_error": "These runs use's own PAW data, which differ from the ground state's."}, "notes": ["Spin–orbit coupling is left out, which can move the gradients at and beside Ir. In our tests it moved some heavy elements' by next to nothing, and Bi's in Bi₂Se₃ by over half."], "structure": {"cell": {"a": 3.928, "c": 12.031}, "sites": [["Sr", "2a", 0, 0, 0], ["Rh", "2c", 0, 0.5, 0.25], ["Ir", "2d", 0, 0.5, 0.75], ["P", "4e", 0, 0, 0.3576]], "relaxed_in": "r²SCAN", "starting_structure": "a calculated one from the Alexandria database"}, "values": {"sites": {"Ir": {"isomer_shift_mm_per_s": -0.21, "quadrupole_splitting_mm_per_s": 0.26, "Vzz_1e21_V_per_m2": 1.68, "asymmetry": 0, "Vzz_axis": "along c"}}}, "ground_state": {"method": "r²SCAN", "program": "dft", "energy_above_hull_meV_per_atom": 71, "magnetic_order": "none"}, "notes_on_the_results": {"notes": ["The parameters are for atoms at rest. Velocities are for the γ ray of 73 keV. The splitting has the sign of eQVzz, for the ground level's tabulated quadrupole moment Q of +751 mb (Stone, IAEA, INDC(NDS)-0833, 2021).", "By Löwdin's projections in the DFT code, Ir's d orbitals hold 8.03 electrons, and dxy + dx²−y² − (dxz + dyz)/2 − dz² is −0.16, with z along the axis of Vzz. These counts move charge from anions to cations, so they compare only between sites with like neighbours, and to about 0.03 electron. A positive imbalance makes Vzz more positive, but uneven p orbitals, which aren't counted, often outweigh it.", "The isomer shift is against Ir metal, from the density at the nucleus by a straight line that is fitted to the measured shifts of 7 sites. So few sites make the known error itself unsure, and five of them are complex ions, which we calculated in salts of our own choice."]}, "run_times": {"this_property": ["r²SCAN single point with electric field gradients (5 atoms, 4,608 k-points): 92 s on 4 vCPUs (Intel Xeon).", "r²SCAN single point with electric field gradients on a coarser k-mesh as a check (5 atoms, 2,048 k-points): 19 s on 4 vCPUs (Intel Xeon).", "r²SCAN single point (5 atoms, 972 k-points): 16 s on 4 vCPUs (Intel Xeon).", "Together these used 8.5 vCPU-minutes."]}}